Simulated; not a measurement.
{"film": "PtSi", "face": "PtSi(011)", "precursor": "Pt(PF3)4", "co_reactants": ["SiH3N(CH3)2"], "about": "A calculated cycle of thermal atomic layer deposition (ALD), in growth on one face of the film itself, so it says nothing of nucleation on another material. Its values are calculated, and use a measurement only where they say so. The precursor and the process may never have been tried, and volatility wasn't calculated. * marks an adsorbed species, (g) a gas and (s) a solid. Formulas show which atoms are joined, and no multiple bonds.", "caveat": "In rev-vdW-DF2's tests of this slab with Cl, CO and an adatom, a finer k-mesh than the energies' moved an energy of adsorption by up to 0.02 eV (1.4%), and more held layers by 0.11 eV (9.7%), where the percentages are of those energies' mean size.", "series": ["Thermal ALD on PtSi(011) with SiH3N(CH3)2, in which the metal's precursor changes", "Thermal ALD on PtSi(011) from Pt(PF3)4, in which the co-reactant changes", "Thermal ALD from Pt(PF3)4 and SiH3N(CH3)2, in which the film or its face changes"], "method": {"slab": "The slab was cut from the crystal at rev-vdW-DF2's lattice (a = 5.657, b = 3.626, c = 5.967 Å), and is 8.2 Å thick, with its lowest 50% of atoms held and Si outermost. In rev-vdW-DF2 it had the lowest surface energy of 37 endings of 9 low-index faces that aren't polar, each in its smallest cell, at chemical potentials midway between those of the film's equilibria with its two neighbouring solids.", "dft": "Plane-wave PAW DFT in our DFT code. Each adsorbed fragment and each step was calculated alone on a slab about 11 to 14 Å wide. Learned potentials proposed poses and paths, and rev-vdW-DF2 gave the structures and the adsorbates' harmonic vibrations. r²SCAN+rVV10, optB88-vdW and RPBE are single points on those. optB88-vdW is close kin to rev-vdW-DF2, so their agreement shows little. RPBE has no dispersion, and can leave a molecule unbound on those structures, which acts as a false barrier to its landing, so its kinetics means little for bulky precursors.", "network": "The steps were listed by rule: the loss of each ligand, the scissions of small fragments, chosen transfers of H and of ligands, and the ways to volatile products. A step outside that list may be faster. A metal complex or silane that any of our cycles doses is taken only in the pose in which it lands, even where a step makes it on the face. Some have a form that is lower by 0.2 to about 2 eV, so such a step can be far too slow. A larger ligand breaks down only by the one or two routes that a rough search with the learned potential PET-MAD found easiest, and takes H in one order. That choice matters: for one Ru precursor, adding other cycles' carbon fragments cut the growth 7 to 600 times, and the precursor's own deposition thousands of times.", "rates": "Harmonic transition-state theory, on the adsorbates' own modes less a saddle's lowest, with those under 50 cm⁻¹ raised to that, and ideal gases with their full entropy. There's no tunnelling, and equivalent paths count once. Diffusion and a molecule's landing in its adsorbed state are assumed to have no barrier. An atom joins or leaves a solid, with no barrier, as a bare adatom. On a flat face a lone one usually lies well above the solid, so the last ligand may leave more easily at a real step or island. A metal atom can also do so with one of the face's O, as at a kink, and in a further run with one halogen. Either can give etching, which may or may not be real. Where DFT's layers of a compound film's own elements, or of Al or Zn, gather into islands, atoms also pass straight between those and the solids, which can speed etching as well as growth, though a step's values are a lone adatom's. Other atoms first have to leave theirs.", "simulation": "Our own mean-field rate equations, with 15 sites a nm² and nothing fitted to measurements, ran from the clean face for up to 100 cycles. Residues can go on building up for thousands, so even a growth that isn't marked as still changing may later fall, or stop. By-products never return, one with a metal, Si or B but no C or H leaves no faster than its vapour pressure in that functional allows (where it isn't also a reactant, and the calculated solids and 100 Pa of O2 can make it up; RPBE's is often many powers of ten above the others', and can give false etching), and the face keeps its structure. In a cycle, residues stay on top and block the face, and a solid that their chemical potentials favour is only noted. The precursor was also run by itself, on the steps that all its cycles on this face share, and once more with its metal's carbides, nitrides, oxides and phosphides free to grow and one atomic layer of the film within reach. Any carbon of its own can also become graphite, with no barrier, in a third such run, and in no other. In those three its own O, and its N except on a nitride, are crowded as its other fragments are. No other solid has a surface of its own, so the model can miss the growth of an oxide that ends a real window. The cycles ended sooner only where they repeated exactly, or were very slow to integrate. Any others are marked as still changing if their deposit varied by over 5% plus 0.005 atoms a nm² in the last 30, unless they swing. A swing's mean can depend on the time steps. The metal and each calculated compound of the film's two elements can grow, with no barrier to nucleation or to mixing, though a bare metal atom reaches a compound only through its pure solid, and one atomic layer of the earlier film can react in each cycle, or in the whole of a reactant's run by itself. Many windows rest on that depth. Pt2Si3 is left out, as it's unstable to PtSi and Si at 300 °C in all four functionals. Si or B that nothing takes up stays adsorbed, so its dose limits itself by assumption. Bare foreign adatoms that are under 1e-20 a site name no solid, unless the face also holds islands of them, or bare carbon chains.", "crowding": "A fragment's binding weakens as in DFT's layers of it, or of one with the same two or more atoms other than H, and steeply beyond the densest, which a small cell can make too sharp for a large ligand. Any other, and NH3, is raised by the layer's spreading pressure times its van der Waals footprint, and if it's volatile by at most its binding. Any attraction in DFT's layers is left out, unless single atoms gather into islands. A gas with a calculated vapour pressure counts as volatile above 1e-4 Pa, a sharp switch that can itself start or stop the growth. Only this cycle's own layers lend their curves, so another cycle on this face may crowd the same fragment differently. A molecule that may lie on top of the layer takes almost no room, so one that evaporates slowly can pile up past a layer. A metal complex's saddle is raised as its reactants are, and any other by the mean of its two sides. There are no hydrogen bonds between unlike species, so NH3 and H2O are hindered too much. In 5678 of our rev-vdW-DF2 calculations of a fragment or a saddle in a layer of another, made after this rule was chosen, the mean rise was 0.52 eV, and 0.80 eV by this rule, whose mean error was 0.50 eV (77% of the rises' mean size). 40% of those layers were of O, CO, Cl or F, and 75% on pure metals. A full layer can jam, since a step's products need their whole size in it, which can give a false lack of growth. Growth can be very sensitive to those sizes: making one residue 7% smaller cut one cycle's a hundredfold, and giving fragments that differ only in H their own sizes, in place of one, moved some onsets by over 200 K, in several functionals alike. The model also assumes that H crowds only H, that bare metal atoms crowd only each other, that a co-reactant's own O, N, halogen, Si, B, Al or Zn species crowd only each other (but for O beside a halide or oxide precursor), and that all the rest crowd each other. In DFT's layers those groups do crowd each other. The assumption stands in for a real layer's defects and for reactions on top of it, so the groups' amounts can add up to more than a real face holds. One further run has a single group. Where a layer was calculated in two cells, and its lone fragment binds more strongly in the wider one than in the narrower, that gain is left out, as is any smaller repulsion."}, "checks_against_measurements": ["This model missed our pass mark against published processes (70% of each outcome right, and temperatures within 50 K, better than guessing their median and 75% in order). So did an earlier version, whose cases guided its changes. It ran at its own doses, on flat faces, and is fitted to no case, but wasn't built blind to any. Growth counted, self-limited or not, at any temperature that the paper tried, unless one foreign solid stayed favoured. The figures are rev-vdW-DF2's. Its new cases are too few for a pass. Of 6 processes that grew the metal, it grew it in 3, but all of those are just old cases with one more dose. In 6 that grew an oxide or a nitride, it grew no metal, but nothing else either. For 7 precursors, its temperatures of decomposition were a mean 219 K from the published ones (42% of the absolute temperature; +162 K with its sign), or 120 K (23%; +40 K) if their carbon can become graphite, against 85 K for guessing their median. Many of the published ones are only upper bounds, and one is disputed. On the old cases, which are no test of the changes, it grew the metal in 19 of the 24 that did (RPBE in 4, and rev-vdW-DF2 in 2 if every adsorbate crowds every other), and wrongly in 3 of the 11 that didn't. It was off by 78 K (16%; +58 K) in 18 lowest reported temperatures of growth, against 47 K for guessing, and by 267 K (50%; +255 K) in 8 of decomposition, or 126 K (24%; +37 K) with graphite, against 86 K. Temperatures outside 50 to 650 °C count as those ends, and without graphite 9 of the 15 precursors didn't decompose below 650 °C. Most of the processes that grew the metal burn the ligands of Ru, Rh or Ir, and none confirms the model's growth from a chloride, or of a silicide or an aluminide.", "Against the tabulated enthalpies of 26 whole reactions of 12 precursors (halides, carbonyls and RuO₄), for each molecule of precursor, the mean absolute error was 1.57 eV (47% of the mean size) in rev-vdW-DF2, 1.59 (47%) in r²SCAN+rVV10, 1.94 (57%) in optB88-vdW and 1.76 (52%) in RPBE. Every one was too far uphill in every method, so the methods' spread doesn't show this error. VASP repeated three of them in all but RPBE, and was a further 0.05 to 0.36 eV uphill (2% to 13% of the error). In rev-vdW-DF2, 93 differences between them of over 0.3 eV (5.1 on average) were 15% off, and 95% had the right sign. So rev-vdW-DF2 missed our pass mark (0.5 eV and 15%). For 3 that burn two precursors' ligands, the mean absolute error was 5.53 eV (8.9% of the mean size) in rev-vdW-DF2, 4.46 (7.1%) in r²SCAN+rVV10, 5.67 (9.1%) in optB88-vdW and 4.88 (7.8%) in RPBE. So rev-vdW-DF2 missed our pass mark (the same).", "Against 15 barriers of small molecules on Ru, Rh, Ir and NiAl, derived from measurements (three are those of functionals that match molecular beams, one of them RPBE), the mean absolute error was 0.41 eV (46% of the mean size) in rev-vdW-DF2, 0.50 (55%) in r²SCAN+rVV10, 0.35 (39%) in optB88-vdW and 0.16 (18%) in RPBE. On average rev-vdW-DF2 put the 7 from the gas 0.56 eV (77%) too low, the 5 splittings on the surface 0.29 eV (31%) too low and the 3 recombinations 0.28 eV (22%) too high. In rev-vdW-DF2, 29 differences between them of over 0.2 eV (0.87 on average) were 58% off, and 86% had the right sign. So rev-vdW-DF2 missed our pass mark (0.2 eV and 25%, with differences under 50% off and 85% right in sign). RPBE met it. Trends between faces are barely tested. No measured case had a halogen, a precursor or a large ligand, or was on Mo or a silicide.", "Against 9 binding energies of H, O and small molecules on Ru, Rh and Ir, derived from measurements, the mean absolute error was 0.33 eV (29% of the mean size) in rev-vdW-DF2, 0.49 (43%) in r²SCAN+rVV10, 0.33 (29%) in optB88-vdW and 0.29 (25%) in RPBE. In rev-vdW-DF2, all of them were too strong. RPBE's error is mostly that of NH₃ and two alkanes, which it binds too weakly or not at all. So rev-vdW-DF2 missed our pass mark (0.2 eV and 25%, with differences under 50% off and 85% right in sign). Trends between faces are barely tested. No measured case had a halogen, a precursor or a large ligand, or was on Mo or a compound."], "this_network": {"fragments": 76, "steps": {"with a saddle": 110, "with no saddle on their lowest proposed path": 1, "with an estimated top": 1, "dropped, since a fragment of theirs falls apart by itself": 1}, "layers": 19}, "how_steps_are_given": "All are for the bare face, and count from reactants that lie apart, so crowding changes them. A rate is the constant times each reactant's coverage, and a landing's is for one site at its dose's pressure. The lists of fastest steps rank only scissions, chosen transfers and desorption, and not additions or most other reverse steps, which may be faster.", "cycle": {"simulation": "rev-vdW-DF2's at 375 °C", "outcome": "unlimited growth, with solid C favoured", "its last cycle's balance for each Pt atom, to two figures, without traces but with side reactions, which an endless supply of gas can make huge": "Pt(PF3)4(g) + SiH3N(CH3)2(g) → PtSi(s) + 4 PF3(g) + 0.13 CH3NCH2(g) + 0.43 C2H4(g) + 0.87 HCN(g) + 2.9 H2(g)", "route": "One closed route along that cycle's net flows, for one unit of PtSi. Others run beside it, so its net reaction needn't be the balance.", "net": {"reaction": "Pt(PF3)4(g) + SiH3N(CH3)2(g) → PtSi(s) + 4 PF3(g) + 1/2 C2H4(g) + HCN(g) + 3 H2(g)", "electronic energy, and free energy at 200, 300 and 400 °C with each gas at 1 bar, in eV": {"rev-vdW-DF2": [2.92, -2.2, -3.12, -4.02], "r²SCAN+rVV10": [4.0, -1.13, -2.04, -2.95], "optB88-vdW": [2.94, -2.19, -3.1, -4.01], "RPBE": [2.49, -2.64, -3.55, -4.46]}, "by_other_methods": {"about": "Enthalpy at 298 K, partly from measurement. The gases and the solid's free atoms are in each method, in Gaussians, with rev-vdW-DF2's vibrations. It has no spin–orbit coupling, whose lowering of a heavy atom would put deposition further downhill. No rate or simulation uses it. Against the tabulated enthalpies of 12 reductions of gaseous halides and oxides by H₂, the mean absolute error was 0.46 eV (20% of the mean size) in ωB97M-V, 0.55 (23%) in ωB97M(2) and 0.35 (15%) in CCSD(T). So ωB97M-V missed our pass mark (0.5 eV and 15%). On the 26 reactions by which the slabs' methods were checked, the mean absolute error was 0.72 eV (21% of the mean size) in ωB97M-V, 0.85 (25%) in ωB97M(2) and 0.32 (9.4%) in CCSD(T). On the 3 that burn ligands, the mean absolute error was 1.68 eV (2.7% of the mean size) in ωB97M-V, 1.68 (2.7%) in ωB97M(2) and 0.32 (2.1%) in CCSD(T) (on the 1 that gave a value). No scored case had Rh or Ir.", "enthalpy_at_25_°C_eV": {"CCSD(T)": 2.27, "ωB97M-V": 2.29, "ωB97M(2)": 2.69}}}, "doses": [{"dose": "Pt(PF3)4", "sum": "Pt(PF3)4(g) + Si* → PtSi(s) + 4 PF3(g)", "steps": [{"step": "Pt(PF3)4(g) → Pt(PF3)4*", "rev-vdW-DF2": [-0.52, 0.0, 3.5, 3.4, 2.9], "r²SCAN+rVV10": [-0.66, 0.0, 3.5, 3.5, 3.5], "optB88-vdW": [-0.73, 0.0, 3.5, 3.5, 3.5], "RPBE": [0.27, 0.27, -4.2, -3.5, -2.9]}, {"step": "Pt(PF3)4* → Pt(PF3)3* + PF3*", "note": "Its top is the highest of several saddles.", "rev-vdW-DF2": [-0.8, 0.45, 7.6, 8.5, 9.0], "r²SCAN+rVV10": [-1.0, 0.34, 8.8, 9.4, 9.9], "optB88-vdW": [-0.74, 0.42, 7.9, 8.7, 9.3], "RPBE": [0.1, 1.14, 0.3, 2.4, 3.9], "bonds_at_the_saddle": "Pt–P 2.44 Å", "log10_prefactor": 12.4}, {"step": "Pt(PF3)3* → Pt(PF3)2* + PF3*", "rev-vdW-DF2": [-0.38, 0.36, 9.7, 10.4, 10.8], "r²SCAN+rVV10": [-0.52, 0.48, 8.4, 9.3, 9.9], "optB88-vdW": [-0.27, 0.34, 9.9, 10.5, 11.0], "RPBE": [-0.21, 0.34, 9.9, 10.5, 11.0], "bonds_at_the_saddle": "Pt–P 2.78 Å", "log10_prefactor": 13.5}, {"step": "Pt(PF3)2* → Pt(PF3)* + PF3*", "rev-vdW-DF2": [0.64, 0.89, 3.6, 5.3, 6.4], "r²SCAN+rVV10": [0.73, 1.08, 1.6, 3.6, 5.0], "optB88-vdW": [0.64, 0.85, 4.0, 5.6, 6.7], "RPBE": [0.62, 0.93, 3.2, 4.9, 6.1], "bonds_at_the_saddle": "Pt–P 3.22 Å", "log10_prefactor": 13.1}, {"step": "Pt(PF3)* → Pt* + PF3*", "rev-vdW-DF2": [1.43, 1.55, -2.6, 0.3, 2.3], "r²SCAN+rVV10": [1.61, 1.87, -6.1, -2.6, -0.2], "optB88-vdW": [1.4, 1.48, -2.0, 0.7, 2.6], "RPBE": [2.0, 2.0, -8.3, -4.5, -1.9], "bonds_at_the_saddle": "Pt–P 3.18 Å", "log10_prefactor": 13.8}, {"step": "PF3* → PF3(g)", "times": "4", "rev-vdW-DF2": [0.45, 0.45, 12.8, 13.1, 13.1], "r²SCAN+rVV10": [0.71, 0.71, 9.9, 11.0, 11.8], "optB88-vdW": [0.45, 0.45, 12.7, 13.1, 13.1], "RPBE": [-0.21, 0.0, 13.0, 13.1, 13.1], "log10_prefactor": 17.0}, {"step": "Pt* → Pt(s)", "reaction_energy_eV": {"rev-vdW-DF2": -0.51, "r²SCAN+rVV10": -0.51, "optB88-vdW": -0.49, "RPBE": -0.42}}, {"step": "Pt(s) + Si* → PtSi(s)", "reaction_energy_eV": {"rev-vdW-DF2": -1.54, "r²SCAN+rVV10": -1.6, "optB88-vdW": -1.52, "RPBE": -1.53}}]}, {"dose": "SiH3N(CH3)2", "sum": "SiH3N(CH3)2(g) → 1/2 C2H4(g) + HCN(g) + 3 H2(g) + Si*", "steps": [{"step": "SiH3N(CH3)2(g) → SiH3N(CH3)2*", "rev-vdW-DF2": [-1.39, 0.0, 5.0, 4.9, 4.9], "r²SCAN+rVV10": [-1.63, 0.0, 5.0, 4.9, 4.9], "optB88-vdW": [-1.43, 0.0, 5.0, 4.9, 4.9], "RPBE": [-0.31, 0.0, 2.2, 1.9, 1.7]}, {"step": "SiH3N(CH3)2* → N(CH3)2* + SiH3*", "rev-vdW-DF2": [-0.66, 0.46, 8.1, 8.9, 9.5], "r²SCAN+rVV10": [-0.78, 0.49, 7.8, 8.6, 9.2], "optB88-vdW": [-0.66, 0.52, 7.5, 8.4, 9.0], "RPBE": [-1.0, 0.53, 7.4, 8.3, 9.0], "bonds_at_the_saddle": "N–Si 2.02 Å", "log10_prefactor": 12.9}, {"step": "N(CH3)2* → CH3NCH2* + H*", "rev-vdW-DF2": [0.02, 0.76, 5.2, 6.4, 7.3], "r²SCAN+rVV10": [-0.12, 0.76, 5.3, 6.5, 7.3], "optB88-vdW": [0.04, 0.81, 4.8, 6.0, 6.9], "RPBE": [0.0, 0.86, 4.2, 5.5, 6.5], "bonds_at_the_saddle": "C–H 1.67 Å", "log10_prefactor": 13.1}, {"step": "CH3NCH2* → CH2NCH2* + H*", "rev-vdW-DF2": [0.37, 1.15, 1.0, 2.9, 4.3], "r²SCAN+rVV10": [0.31, 1.26, -0.1, 2.0, 3.5], "optB88-vdW": [0.39, 1.19, 0.5, 2.5, 4.0], "RPBE": [0.39, 1.41, -1.7, 0.7, 2.4], "bonds_at_the_saddle": "C–H 1.98 Å", "log10_prefactor": 13.0}, {"step": "CH2NCH2* → CH2N* + CH2*", "rev-vdW-DF2": [0.06, 0.94, 4.4, 6.0, 7.2], "r²SCAN+rVV10": [-0.04, 0.96, 4.2, 5.8, 7.0], "optB88-vdW": [0.01, 0.87, 5.1, 6.6, 7.7], "RPBE": [0.04, 0.88, 5.0, 6.5, 7.6], "bonds_at_the_saddle": "C–N 2.25 Å", "log10_prefactor": 14.2}, {"step": "CH2N* → HCN* + H*", "rev-vdW-DF2": [0.12, 1.08, 2.7, 4.5, 5.7], "r²SCAN+rVV10": [0.0, 1.09, 2.7, 4.4, 5.7], "optB88-vdW": [0.15, 1.12, 2.3, 4.2, 5.5], "RPBE": [0.12, 1.12, 2.3, 4.2, 5.5], "bonds_at_the_saddle": "C–H 1.91 Å", "log10_prefactor": 14.0}, {"step": "HCN* → HCN(g)", "rev-vdW-DF2": [1.17, 1.17, 5.0, 7.0, 8.4], "r²SCAN+rVV10": [1.4, 1.4, 2.6, 5.0, 6.7], "optB88-vdW": [1.15, 1.15, 5.2, 7.2, 8.6], "RPBE": [0.76, 0.76, 9.3, 10.6, 11.5], "log10_prefactor": 17.3}, {"step": "SiH3* → SiH2* + H*", "rev-vdW-DF2": [-0.28, 0.72, 4.3, 5.6, 6.5], "r²SCAN+rVV10": [-0.41, 0.74, 4.1, 5.4, 6.3], "optB88-vdW": [-0.21, 0.81, 3.4, 4.8, 5.8], "RPBE": [-0.11, 0.95, 1.8, 3.5, 4.7], "bonds_at_the_saddle": "Si–H 1.77 Å", "log10_prefactor": 11.9}, {"step": "SiH2* → SiH* + H*", "rev-vdW-DF2": [-0.39, 0.61, 7.3, 8.3, 9.0], "r²SCAN+rVV10": [-0.42, 0.65, 6.9, 8.0, 8.7], "optB88-vdW": [-0.35, 0.68, 6.6, 7.7, 8.5], "RPBE": [-0.4, 0.62, 7.3, 8.3, 9.0], "bonds_at_the_saddle": "Si–H 1.89 Å", "log10_prefactor": 13.7}, {"step": "2 CH2* → C2H4*", "times": "1/2", "rev-vdW-DF2": [-1.33, 0.98, 4.3, 6.1, 7.3], "r²SCAN+rVV10": [-1.36, 1.03, 3.7, 5.6, 6.9], "optB88-vdW": [-1.36, 0.9, 5.1, 6.7, 7.9], "RPBE": [-1.52, 0.82, 5.9, 7.4, 8.4], "bonds_at_the_saddle": "C–C 2.93 Å", "log10_prefactor": 14.6}, {"step": "C2H4* → C2H4(g)", "times": "1/2", "rev-vdW-DF2": [1.8, 1.8, -1.3, 1.9, 4.1], "r²SCAN+rVV10": [2.14, 2.14, -4.9, -1.1, 1.6], "optB88-vdW": [1.76, 1.76, -0.9, 2.2, 4.4], "RPBE": [1.32, 1.32, 3.8, 6.1, 7.7], "log10_prefactor": 17.7}, {"step": "SiH* → Si* + H*", "rev-vdW-DF2": [-0.32, 0.44, 9.1, 9.8, 10.3], "r²SCAN+rVV10": [-0.53, 0.49, 8.6, 9.4, 9.9], "optB88-vdW": [-0.29, 0.46, 8.8, 9.6, 10.1], "RPBE": [-0.44, 0.46, 8.8, 9.6, 10.1], "bonds_at_the_saddle": "Si–H 1.93 Å", "log10_prefactor": 13.6}, {"step": "2 H* → H2*", "times": "3", "rev-vdW-DF2": [1.23, 1.66, -3.5, -0.6, 1.4], "r²SCAN+rVV10": [1.59, 1.9, -6.1, -2.7, -0.3], "optB88-vdW": [1.2, 1.7, -4.0, -1.0, 1.1], "RPBE": [1.2, 1.7, -3.9, -0.9, 1.2], "bonds_at_the_saddle": "H–H 0.98 Å", "log10_prefactor": 14.0}, {"step": "H2* → H2(g)", "times": "3", "rev-vdW-DF2": [0.05, 0.05, 11.8, 11.7, 11.6], "r²SCAN+rVV10": [0.05, 0.05, 11.8, 11.8, 11.7], "optB88-vdW": [0.07, 0.07, 11.6, 11.5, 11.5], "RPBE": [-0.01, 0.0, 12.4, 12.3, 12.1], "log10_prefactor": 12.2}]}]}, "competing_reactions": {"fastest_steps_of_each_reactant_and_ligand": {"Pt(PF3)4*": [{"step": "Pt(PF3)4* → Pt(PF3)4(g)", "rev-vdW-DF2": [0.52, 0.52, 12.4, 13.1, 13.1], "r²SCAN+rVV10": [0.66, 0.66, 10.9, 12.0, 12.6], "optB88-vdW": [0.73, 0.73, 10.1, 11.3, 12.1], "RPBE": [-0.27, 0.0, 13.0, 13.1, 13.1], "log10_prefactor": 17.6}, {"step": "Pt(PF3)4* → Pt(PF3)3* + PF3*", "values": "as above"}], "SiH3N(CH3)2*": [{"step": "SiH3N(CH3)2* → SiH2N(CH3)2* + H*", "note": "Its top is the highest of several saddles.", "rev-vdW-DF2": [-1.08, 0.34, 8.7, 9.3, 9.7], "r²SCAN+rVV10": [-1.25, 0.34, 8.7, 9.3, 9.7], "optB88-vdW": [-1.0, 0.42, 7.8, 8.5, 9.1], "RPBE": [-1.04, 0.47, 7.3, 8.1, 8.7], "bonds_at_the_saddle": "Si–H 1.60 Å", "log10_prefactor": 12.3}, {"step": "SiH3N(CH3)2* → N(CH3)2* + SiH3*", "values": "as above"}, {"step": "SiH3N(CH3)2* → SiH3N(CH3)2(g)", "rev-vdW-DF2": [1.39, 1.39, 4.3, 6.6, 8.2], "r²SCAN+rVV10": [1.63, 1.63, 1.7, 4.5, 6.4], "optB88-vdW": [1.43, 1.43, 3.8, 6.3, 7.9], "RPBE": [0.31, 0.31, 13.0, 13.1, 13.1], "log10_prefactor": 18.8}], "PF3*": [{"step": "PF3* → PF3(g)", "values": "as above"}, {"step": "PF3* → PF2* + F*", "rev-vdW-DF2": [-1.29, 0.72, 6.5, 7.8, 8.7], "r²SCAN+rVV10": [-1.45, 0.92, 4.4, 6.0, 7.2], "optB88-vdW": [-1.25, 0.7, 6.8, 8.0, 8.9], "RPBE": [-1.57, 0.63, 7.5, 8.6, 9.4], "bonds_at_the_saddle": "F–P 1.85 Å", "log10_prefactor": 14.1}]}, "the_precursor_alone": {"gases_given_off_less_taken_up_per_nm2": {"PF3(g)": 8.0, "Pt(PF3)4(g)": -2.0}, "left_on_each_nm2": {}, "one_of_its_routes": "5 PtSi(s) + Pt(PF3)4(g) → Pt6Si5(s) + 4 PF3(g)", "steps": [{"step": "Pt(PF3)4(g) → Pt(PF3)4*", "values": "as above"}, {"step": "Pt(PF3)4* → Pt(PF3)3* + PF3*", "values": "as above"}, {"step": "Pt(PF3)3* → Pt(PF3)2* + PF3*", "values": "as above"}, {"step": "Pt(PF3)2* → Pt(PF3)* + PF3*", "values": "as above"}, {"step": "Pt(PF3)* → Pt* + PF3*", "values": "as above"}, {"step": "PF3* → PF3(g)", "times": "4", "values": "as above"}, {"step": "Pt* → Pt(s)", "values": "as above"}, {"step": "6 PtSi(s) → Pt6Si5(s) + Si*", "reaction_energy_eV": {"rev-vdW-DF2": 0.8, "r²SCAN+rVV10": 0.7, "optB88-vdW": 0.73, "RPBE": 0.7}}, {"step": "Pt(s) + Si* → PtSi(s)", "values": "as above"}]}, "by_thermodynamics": {"Pt(PF3)4": {"reaction": "5 PtSi(s) + Pt(PF3)4(g) → 2 Pt2Si(s) + 2 PtP2(s) + 3 SiF4(g)", "electronic energy, and free energy at 200, 300 and 400 °C with each gas at 1 bar, in eV": {"rev-vdW-DF2": [-10.28, -11.28, -11.47, -11.65], "r²SCAN+rVV10": [-10.92, -11.92, -12.11, -12.29], "optB88-vdW": [-10.7, -11.71, -11.89, -12.07], "RPBE": [-9.52, -10.53, -10.71, -10.89]}}, "SiH3N(CH3)2": {"reaction": "SiH3N(CH3)2(g) → 1/4 Si3N4(s) + 1/4 SiC(s) + H2(g) + 7/4 CH4(g)", "electronic energy, and free energy at 200, 300 and 400 °C with each gas at 1 bar, in eV": {"rev-vdW-DF2": [-2.97, -3.84, -4.0, -4.16], "r²SCAN+rVV10": [-3.24, -4.11, -4.27, -4.43], "optB88-vdW": [-3.0, -3.87, -4.04, -4.19], "RPBE": [-2.63, -3.5, -3.66, -3.82]}}}, "decomposition_in_the_gas": {"method": "Single points in Gaussian bases in our DFT code, on PBE0-D3(BJ) structures, for the single steps that a search with the learned potential OrbMol-v2 found likeliest. Saddles have transition-state theory's rates, and bonds that break without one a ceiling, from rejoining at every collision. Surfaces, chains and routes of several steps aren't counted, and can be far faster. Against 5 measured rates of silanes' and aluminium alkyls' eliminations at high pressure, the rates were off by a mean factor of 18.1 in ωB97M-V, 19.8 in PBE0-D3(BJ) and 86.0 in r²SCAN-D4. So ωB97M-V missed our pass mark (tenfold, with differences under 50% off and 85% right in sign). No transition metal's rate was checked, nor the slowing at low pressure. These rates aren't in the simulation.", "Pt(PF3)4": {"fastest_at_400_°C": "Pt(PF3)4 → Pt(PF3)3 + PF3", "log10 of a ceiling on the calculated channels' forward rate per second at 200, 300 and 400 °C": {"ωB97M-V": [6.3, 6.7, 6.8], "PBE0-D3(BJ)": [6.0, 6.6, 6.7], "r²SCAN-D4": [5.8, 6.5, 6.7], "ωB97M(2)": [6.0, 6.6, 6.7], "CCSD(T)": [6.3, 6.7, 6.8]}}, "SiH3N(CH3)2": {"fastest_at_400_°C": "SiH3N(CH3)2 → SiHN(CH3)2 + H2", "log10 of the calculated channels' forward rate per second at 200, 300 and 400 °C": {"ωB97M-V": [-14.8, -9.8, -6.3], "PBE0-D3(BJ)": [-13.4, -8.7, -5.3], "r²SCAN-D4": [-12.9, -8.3, -4.9], "ωB97M(2)": [-15.8, -10.6, -7.0], "CCSD(T)": [-15.0, -10.0, -6.5]}}}}, "simulated_growth": {"about": "Simulated every 25 °C. Growth is the metal's atoms a nm² in the last cycle, and counts from 0.15. That deposit may then still be changing, by tenfold or more. What one reactant deposits otherwise is named at about that share, and etching is a net loss of the metal. Such rates assume an endless supply of gas. Self-limited growth needn't be saturated, since the cycle may clear the residues that stop a reactant by itself. A window is where growth is self-limited, the metal's share of the deposit is within 9 at.% of the film's, the precursor doesn't go on depositing with its residues, and no foreign solid is named. One is named only if it's favoured at the end of every dose (in unlimited growth, of the precursor's), among the elements and the incomplete set of compounds, nearly all binary, that were calculated. The face also has to hold over one atom a nm² of each of its foreign elements, even if only in whole ligands, so a solid may be favoured within a window too. Of several, the one that gains most for each of its atoms is named, though another may be more stable. Where the cycles swing, and no solid passes that test in all of them, one that passes it in over half of them is named. The precursor's part of a deposit is its metal, and that co-reactant's is all the rest. A rise from one length to the next is steep if each usual dose's length adds over 0.15 atoms a nm², and over a quarter of the usual growth. Growth doesn't count as self-limited where that part passes 45 atoms a nm² (80 for the precursor on a metal, with a co-reactant of Si or B, or with one of Al or Zn where the precursor alone deposits under 0.15) with or after a steep rise, even if it then levels off. Where the hundredfold dose gave under 45, but over 13.5 and over 22.5 times the usual growth, a dose 1,000 times as long was run too, which counts only if its own rise is steep. All those runs start from the clean face, which a longer dose can poison sooner, so a rise can be missed. All four functionals put every checked deposition from a halide, a carbonyl or RuO4 too far uphill, by about half of its enthalpy's mean size, so a lack of growth, or etching, may be false even where they agree.", "doubt": "Any metal from the precursor by itself grows at this compound face's rates, though it would soon cover the face, so such growth may be false. That run has only the shared steps, and may crowd the precursor's own O, N or Si differently, so either result may be false. At 425 °C in rev-vdW-DF2 the cycles don't settle, but swing, and their mean is given. Such swings need the model's uniform layer, and may not be real. Near or below the simulated amounts of Si*, DFT's layers rebuild the face or react, so their saturation is unsure, and a real face may go on reacting.", "rev-vdW-DF2": {"outcomes": {"50 to 175 °C": "no growth of PtSi", "200 to 275 °C": "no growth of PtSi, with solid SiC favoured", "300 to 350 °C": "no growth of PtSi, with solid C favoured", "375 to 400 °C": "unlimited growth, with solid C favoured", "425 °C": "unlimited growth", "450 to 475 °C": "unlimited growth; the precursor by itself deposits more if its residues can form Pt5P2", "500 °C": "unlimited growth", "525 °C": "growth; the deposit rises steeply with a longer dose of Pt(PF3)4, to several layers; the precursor by itself deposits more if its residues can form Pt5P2", "550 to 650 °C": "growth; the deposit rises steeply with a longer dose of Pt(PF3)4, to several layers"}, "Pt in a cycle": [0, 0, 0, 0, 0, 0.044, 0.42], "Si in a cycle": [0, 0, 0, 0, 0, 0.044, 0.42], "Pt from the precursor alone": [0, 0, 0, 0.24, 0.89, 1.5, 1.6], "still_changing_in_the_last_cycle": "600 to 650 °C", "where_the_layer_swings_from_cycle_to_cycle_so_that_the_last_ones'_mean_is_given": "425 °C", "at_350_°C_where_the_cycles_give_no_growth": {"left_on_each_nm2": {"Si*": 16, "CH3*": 3.1, "H*": 0.14}, "most_limiting_step": "Pt(PF3)4* → Pt(PF3)3* + PF3*, in the dose and purge of Pt(PF3)4. Its barrier on the bare face is 0.45 eV. Made ten times faster both ways, it raises the growth a few cycles later from 0.044 to 0.094, the most of 19 tried that pile up no residue."}}, "r²SCAN+rVV10": {"outcomes": {"50 °C": "no growth of PtSi, with solid SiP favoured", "75 to 225 °C": "no growth of PtSi", "250 to 375 °C": "no growth of PtSi, with solid SiC favoured", "400 to 425 °C": "unlimited growth, with solid C favoured", "450 °C": "unlimited growth, with solid C favoured; the precursor by itself deposits more if its residues can form Pt5P2", "475 °C": "unlimited growth; the precursor by itself deposits more if its residues can form Pt5P2", "500 °C": "growth; the deposit rises steeply with a longer dose of Pt(PF3)4, to several layers", "525 to 650 °C": "unlimited growth; a dose converts or removes nearly all of the main solid within reach, so the amounts may depend on that assumed depth"}, "°C": [100, 150, 200, 250, 300, 350, 400], "Pt in a cycle": [0, 0, 0, 0.0051, 0, 0.024, 0.32], "Si in a cycle": [0, 0, 0, 0.0051, 0, 0.024, 0.32], "Pt from the precursor alone": [0, 0, 0, 0, 0.078, 1.1, 4.9], "still_changing_in_the_last_cycle": "275 to 300 °C", "at_375_°C_where_the_cycles_give_no_growth": {"left_on_each_nm2": {"Si*": 16, "CH3*": 4.6, "H*": 1.1}, "most_limiting_step": "2 H* → H2*, in the dose and purge of SiH3N(CH3)2. Its barrier on the bare face is 1.90 eV. Made ten times faster both ways, it raises the growth a few cycles later from 0.081 to 0.21, the most of 18 tried that pile up no residue."}}, "optB88-vdW": {"outcomes": {"50 to 75 °C": "no growth of PtSi, with solid SiP favoured", "100 to 150 °C": "no growth of PtSi", "175 °C": "no growth of PtSi, with solid Si3N4 favoured", "200 to 275 °C": "no growth of PtSi, with solid SiC favoured", "300 to 325 °C": "no growth of PtSi, with solid C favoured", "350 °C": "no growth of PtSi, with solid C favoured; the precursor by itself deposits more if its residues can form Pt5P2", "375 °C": "unlimited growth, with solid C favoured; the precursor by itself deposits more if its residues can form Pt5P2", "400 to 425 °C": "growth, with solid C favoured; the deposit rises steeply with a longer dose of Pt(PF3)4, to several layers", "450 to 650 °C": "unlimited growth; a dose converts or removes nearly all of the main solid within reach, so the amounts may depend on that assumed depth"}, "°C": [100, 150, 200, 250, 300, 350, 400], "Pt in a cycle": [0, 0.014, 0, 0, 0.0095, 0.14, 2.5], "Si in a cycle": [0, 0.014, 0, 0, 0.0095, 0.14, 2.5], "Pt from the precursor alone": [0, 0.0061, 0.058, 1.2, 5.9, 9.6, 0.043], "the same if its residues can form solids": [0, 0.0061, 0.058, 1.2, 5.9, 16, 0.033], "atoms a nm² in a cycle with longer doses of Pt(PF3)4": {"400 °C": {"times as long": [1, 10, 100], "Pt": [2.5, 22, 1600], "Si": [2.5, 22, 1600]}}, "still_changing_in_the_last_cycle": "175 to 200 °C", "earlier_cycles_that_did_grow_where_the_last_doesn't,_if_ten_or_more": {"200 °C": 12}, "at_350_°C_where_the_cycles_give_no_growth": {"left_on_each_nm2": {"Si*": 16, "CH3*": 4.5, "H*": 0.29}, "most_limiting_step": "Pt(PF3)4* → Pt(PF3)3* + PF3*, in the dose and purge of Pt(PF3)4. Its barrier on the bare face is 0.42 eV. Made ten times faster both ways, it raises the growth a few cycles later from 0.14 to 0.44, the most of 19 tried that pile up no residue."}}, "RPBE": {"outcomes": {"50 to 650 °C": "no growth of PtSi"}, "°C": [100, 150, 200, 250, 300, 350, 400], "Pt in a cycle": [0, 0, 0, 0, 0, 0, 0], "Si in a cycle": [0, 0, 0, 0, 0, 0, 0], "Pt from the precursor alone": [0, 0, 0, 0, 0, 0, 0], "at_400_°C_where_the_cycles_give_no_growth": {"left_on_each_nm2": {"Si*": 10}}}, "rev-vdW-DF2, if every adsorbate crowds every other": {"50 to 650 °C": "no growth of PtSi"}}, "one_simulated_cycle": {"about": "Only the largest amounts are given.", "doses": [{"dose": "Pt(PF3)4", "gases_given_off_less_taken_up": {"PF3(g)": 0.67, "Pt(PF3)4(g)": -0.17, "H2(g)": 0.031, "C2H4(g)": 0.027}, "left_after_its_purge": {"Si*": 16, "CH3*": 2.0, "H*": 0.082}, "change_in_solids": {"PtSi(s)": 0.14}}, {"dose": "SiH3N(CH3)2", "gases_given_off_less_taken_up": {"H2(g)": 0.45, "SiH3N(CH3)2(g)": -0.17, "HCN(g)": 0.15, "C2H4(g)": 0.045, "CH3NCH2(g)": 0.022}, "left_after_its_purge": {"Si*": 16, "CH3*": 2.0, "H*": 0.088}, "change_in_solids": {"PtSi(s)": 0.027}}]}, "simulated_window_up_to_400_°C": {"rev-vdW-DF2": "none", "r²SCAN+rVV10": "none", "optB88-vdW": "none", "RPBE": "none", "agreement": "No functional has one.", "rev-vdW-DF2, if every adsorbate crowds every other": "none"}}